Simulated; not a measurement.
{"film": "amorphous InGaZnO₄", "gas": "H₂", "method": "Plane-wave PAW DFT in VASP 6.6.1, at Γ, in fixed periodic cells with one neutral molecule or atom of the gas. The learned potential PET-MAD-S 1.6, with D3, proposed the sites and paths, and chose the optimiser's steps. Any structure here was then relaxed on r²SCAN+rVV10's own forces, with a cutoff of 400 eV and VASP's standard PAW datasets for most non-metals. Those settings also gave the vibrations, and leave multiple bonds such as N₂'s about 1% too long. Energies are single points at those structures, with more accurate datasets and a cutoff of 600 eV, in r²SCAN+rVV10, rev-vdW-DF2, PBE0-D3(BJ) and r²SCAN. The last lacks long-range dispersion, and any of them may prefer another site or path than the first's. Spin is assumed to be absent. Energies have no zero-point or thermal term, unless they say so.", "cells": "The film is modelled by 6 periodic cells, with no surface, which were chosen from 8 for a low energy and a wide gap. First the learned potential PET-MAD-S 1.6 quenched them from the melt at a median of about 60 K/ps, with springs to keep hot anions from pairing. r²SCAN, in an earlier build of our DFT code, then aged each by keeping whichever of over 100 local disturbances lowered it, and r²SCAN+rVV10 relaxed it to zero stress. This case tried 5 of them, with their atoms relaxed again in VASP.", "check_against_measurements": "This case has no verdict of its own. r²SCAN+rVV10's medians, with zero-point energy, were compared with measurements by marks that were set beforehand. Plain, melt-quenched amorphous SiO₂ passes, against silica glass. For He, Ne, H₂, O₂, Ar and N₂ the barriers to diffusion are off by 0.11 eV (14%) on average, and the permeabilities, at 200 to 1,000 °C, by a factor of 5. With Kr too, the permeabilities' activation energies are off by 0.16 eV (19%). Ar's barriers are too high, and O₂'s and N₂'s too low. SiO₂ of ordinary density that was built by bond switching is too open: its permeabilities are about 30 times too high, and their activation energies just miss their mark of 25%. A looser set of four barriers to diffusion, whose real films may differ from these cells, is off by 44%, and misses its mark of 35%. He's in amorphous ZrSiO₄ is within 1%, and water's is too low by under 10% in SiO₂ and by about a quarter in porous SiCOH, but H₂'s in hydrogenated carbon is six times too high. Against membranes that probably have pores or defects, with no mark, the activation energies of He and H₂ in SiC:H are six to eight times too high, and in the most methylated SiCOH, He's is about 20% too high and CO₂'s a third of the measured one. So a deposited film may pass a gas far more easily than these cells do.", "known_errors": "These are of the barrier to permeation in r²SCAN+rVV10, with percentages of the values' mean size. A case's cells scatter by 0.42 eV (37%) on average, as a standard deviation, so a median of five is itself rough. In cells of 22 films, nearly all of light elements, eight k-points or single points in a second code (our DFT code) each moved it by under 0.01 eV (under 1%) on average. Relaxing at the final settings moved it by 0.02 eV (1%), mostly through one cell that fell by a fifth. In the learned potential, eight copies of the cell with one molecule lowered it by 0.04 eV (3%) on average, and by up to 0.12 eV, in the 20 that converged. A harder search from another seed gave the same value, to 0.03 eV, in 24 of 28 cells, a lower one in two, a higher one in one, and no path in one. ", "film_alone": {"atoms_in_a_cell": {"Ga": 15, "In": 15, "O": 60, "Zn": 15}, "density_g_per_cm3": 6.11, "median_gap_at_Γ_eV": {"r²SCAN+rVV10": 1.43, "rev-vdW-DF2": 0.98, "PBE0-D3(BJ)": 3.34, "r²SCAN": 1.48}}, "definitions": "A cell's path is the lowest that was found on which the gas can go on without end, in any one direction, through the periodic film. A window is a narrow place between two voids, and a top is a maximum of the energy along a path. The barrier to permeation is the highest top's energy minus the free gas's, and is negative where the whole path lies below that. The barrier to diffusion is that top's energy minus the cell's lowest site's, for a gas that has come to equilibrium among the sites. The gas has to stay whole, with no new covalent bond, though it may bind to a metal's ion, and H₂O, NH₃, HF and H₂ to any cation. Nothing here includes pinholes, cracks, grain boundaries, pores wider than a cell or transport after a reaction, any of which can carry far more in a real film. The potential searched the windows, dropping any hop in which the gas reacts, and it alone shows that a path joins up. DFT converged those of its tops that could be the highest, and their rivals, and then relaxed to both sides of the highest. A ring is a loop of the film's bonds at that top. The gas is followed in straight lines from the top to the minima on both sides, and may cross the smallest ring well before or after the top, which counts only if that ring is still whole. A larger ring is also named if one was found around the gas at the top. A top's lowest vibration is taken for the one along the path, and is left out. The gas's vibrations are harmonic, with the film held. One whose force constant is negative or under 0.05 eV/Å² is listed as soft, and is raised to that wherever it's used. The film's strain energy is that of its atoms as they stand, with the gas taken away, minus the relaxed film's. Two of the film's atoms count as bonded up to 0.33 Å beyond their covalent radii's sum, but not a metal to a metal, Si or Ge, nor two cations that only share an edge. A bond is listed as broken or made only if their distance also changes by more than 0.5 Å.", "cells_with_a_value": 5, "doubts": ["Some of these results are doubtful; see the notes after them."], "median_barrier_to_permeation_eV": {"r²SCAN+rVV10": 1.73, "rev-vdW-DF2": 1.76, "PBE0-D3(BJ)": 1.73, "r²SCAN": 1.86}, "methods_with_dispersion_agree_on_that": {"on_the_sign": true, "spread_eV": 0.03, "as_a_percent_of_r²SCAN+rVV10's": 2}, "median_barrier_to_diffusion_eV": {"r²SCAN+rVV10": 1.58, "rev-vdW-DF2": 1.51, "PBE0-D3(BJ)": 1.59, "r²SCAN": 1.57}, "r²SCAN+rVV10's_medians_with_the_gas's_zero-point_energy_eV": {"permeation": 1.91, "diffusion": 1.63}, "rough_permeability": {"about": "By transition-state theory at each cell's highest top alone: (kT/h) × (q_top/q_gas) × exp(−E/kT) × L²/(3V) ÷ RT. E is the barrier to permeation with no zero-point energy, L the path's repeat and V the cell's volume. q_top is the partition function of the gas's vibrations there, less the lowest, and q_gas the free ideal gas's in a unit volume, both from the bottoms of their wells. Every method takes r²SCAN+rVV10's vibrations. For a dilute gas, the flux through a film is this times the difference in pressure, divided by the thickness. It leaves out other paths and tops, tunnelling, the film's own motion and any change in the film on heating. It's therefore uncertain by a power of ten at best, and by many where the barrier is high, the film is cold or the cells differ.", "median_log10_of_mol_per_m_s_Pa": {"25 °C": {"r²SCAN+rVV10": -45.0, "rev-vdW-DF2": -45.4, "PBE0-D3(BJ)": -44.9, "r²SCAN": -47.2}, "200 °C": {"r²SCAN+rVV10": -33.4, "rev-vdW-DF2": -33.7, "PBE0-D3(BJ)": -33.4, "r²SCAN": -34.9}, "400 °C": {"r²SCAN+rVV10": -27.6, "rev-vdW-DF2": -27.7, "PBE0-D3(BJ)": -27.6, "r²SCAN": -28.6}}, "r²SCAN+rVV10's_in_each_cell": {"25 °C": [-42.2, -45.0, -43.7, -45.9, -45.1], "200 °C": [-31.6, -33.4, -32.6, -34.0, -33.5], "400 °C": [-26.3, -27.6, -27.0, -28.0, -27.7]}}, "by_cell": {"cell 1": {"search": "The potential tried 72 windows and relaxed 33 hops among 33 sites, in 24,404 force calls. The path repeats after 10.9 Å. DFT was run at 2 of its 5 tops, and at 2 of rival paths. It found a dip beside the highest, and so searched on beyond that.", "highest_top": {"energy_above_the_free_gas_eV": {"r²SCAN+rVV10": 1.58, "rev-vdW-DF2": 1.66, "PBE0-D3(BJ)": 1.63, "r²SCAN": 1.72}, "r²SCAN+rVV10": {"it_is": "a converged saddle", "zero-point_energy_above_the_free_gas's_eV": 0.16, "gas's_wavenumbers_per_cm": [510, 710, 770, 940, 4120], "gas's_bonds_Å": [0.753], "nearest_contacts_Å": "H···Zn 1.97, H···O 2.07, H···O 2.10, H···O 2.12, H···O 2.28, H···O 2.36", "gas's_Bader_charge": -0.02, "from_its_centre_to_the_untouched_film's_nearest_atom_Å": 2.0, "film's_largest_move_Å": "In 1.37", "film's_strain_energy_eV": 0.76, "film's_bonds_changed": {"broken": {"In–O": 2, "Zn–O": 1}, "made": {"In–O": 1, "Zn–O": 1}}, "gas's_atoms_from_its_centre_Å": "H 0.36 0.10 -0.07; H -0.36 -0.10 0.07", "film's_atoms_within_4_Å_of_that_centre": "Zn -0.34 0.45 1.96; O 1.01 -1.62 -1.08; O 1.29 1.68 -1.01; O -1.29 1.90 0.65; O -1.27 -1.21 1.63; O -1.53 0.69 -1.82; Ga -0.49 2.13 -1.19; In -0.28 -2.61 0.42; In -0.59 -1.11 -2.49; Zn 2.27 -0.01 -1.63; O 1.58 0.78 2.24; O 1.56 -1.98 1.84; In 2.33 2.23 0.72; O -1.61 -2.62 -1.26; O 3.40 0.32 0.20; O 0.95 0.19 -3.33; In -3.09 0.95 1.36; Ga 3.00 -0.75 1.66; O -1.88 0.99 3.19"}}, "barrier_to_diffusion_eV": {"r²SCAN+rVV10": 1.34, "rev-vdW-DF2": 1.29, "PBE0-D3(BJ)": 1.43, "r²SCAN": 1.35}, "the_step_across_that_top_in_r²SCAN+rVV10": {"gas's_move_Å": 1.3, "film's_largest_move_Å": 1.7, "smallest_ring_found_that_the_gas_passes_through": "GaInZn₂O₄", "top_above_the_minima_on_its_two_sides,_at_the_relaxations'_settings_eV": [0.57, 0.39]}}, "cell 2": {"search": "The potential tried 75 windows and relaxed 101 hops among 58 sites, in 60,629 force calls. The path repeats after 10.8 Å. DFT was run at 2 of its 6 tops, and at 4 of rival paths.", "highest_top": {"energy_above_the_free_gas_eV": {"r²SCAN+rVV10": 1.74, "rev-vdW-DF2": 1.76, "PBE0-D3(BJ)": 1.76, "r²SCAN": 1.87}, "r²SCAN+rVV10": {"it_is": "a converged saddle", "zero-point_energy_above_the_free_gas's_eV": 0.17, "gas's_wavenumbers_per_cm": [440, 750, 870, 1080, 4060], "gas's_bonds_Å": [0.757], "nearest_contacts_Å": "H···O 1.86, H···O 1.92, H···Ga 2.04, H···O 2.09, H···Zn 2.14, H···Zn 2.28", "gas's_Bader_charge": -0.02, "from_its_centre_to_the_untouched_film's_nearest_atom_Å": 1.55, "film's_largest_move_Å": "O 0.76", "film's_strain_energy_eV": 0.75, "film's_bonds_changed": {"broken": {"In–O": 1, "Zn–O": 1}, "made": {"Zn–O": 1}}, "gas's_atoms_from_its_centre_Å": "H 0.05 0.25 0.28; H -0.05 -0.25 -0.28", "film's_atoms_within_4_Å_of_that_centre": "Ga -1.99 -0.55 0.27; O 1.72 0.84 0.84; Zn 1.49 0.93 -1.18; O -1.39 -1.04 -1.41; O -1.70 1.08 1.06; O 1.90 -1.11 -1.12; Zn 2.07 -1.33 0.77; Zn 0.23 -1.89 -1.84; O 0.71 -1.46 2.21; O -0.06 2.80 -1.08; In 1.08 0.42 2.87; O -2.00 -1.75 1.67; O 0.86 0.93 -3.01; Ga -1.74 2.78 -0.05; Zn -1.95 0.26 -2.77; O -2.56 1.76 -1.54; Ga -1.61 1.92 2.74; O 2.80 2.50 -0.80; O -3.81 -0.53 -0.20; Ga -0.56 -2.68 2.73; O -1.01 3.39 1.60; Ga 3.30 1.80 1.02"}}, "barrier_to_diffusion_eV": {"r²SCAN+rVV10": 1.43, "rev-vdW-DF2": 1.4, "PBE0-D3(BJ)": 1.42, "r²SCAN": 1.43}, "the_step_across_that_top_in_r²SCAN+rVV10": {"gas's_move_Å": 3.9, "film's_largest_move_Å": 1.0, "smallest_ring_found_that_the_gas_passes_through": "Ga₂Zn₂O₄", "larger_ring_found_around_the_gas_at_the_top": "Ga₂InZn₂O₅", "top_above_the_minima_on_its_two_sides,_at_the_relaxations'_settings_eV": [0.67, 0.96]}}, "cell 3": {"search": "The potential tried 73 windows and relaxed 78 hops among 49 sites, in 53,353 force calls. The path repeats after 10.7 Å. DFT was run at 4 of its 9 tops, and at 5 of rival paths.", "highest_top": {"energy_above_the_free_gas_eV": {"r²SCAN+rVV10": 1.65, "rev-vdW-DF2": 1.69, "PBE0-D3(BJ)": 1.64, "r²SCAN": 1.78}, "r²SCAN+rVV10": {"it_is": "a converged saddle", "zero-point_energy_above_the_free_gas's_eV": 0.18, "gas's_wavenumbers_per_cm": [540, 610, 960, 980, 4190], "gas's_bonds_Å": [0.747], "nearest_contacts_Å": "H···O 1.95, H···O 2.04, H···O 2.16, H···Ga 2.21, H···O 2.21, H···Ga 2.22", "gas's_Bader_charge": -0.04, "from_its_centre_to_the_untouched_film's_nearest_atom_Å": 1.88, "film's_largest_move_Å": "O 0.37", "film's_strain_energy_eV": 0.36, "film's_bonds_changed": "none", "gas's_atoms_from_its_centre_Å": "H -0.15 -0.27 0.21; H 0.15 0.27 -0.21", "film's_atoms_within_4_Å_of_that_centre": "O -0.50 0.11 2.09; O -2.05 -0.09 -0.82; Ga 1.36 0.26 1.75; O 1.04 -1.13 -1.67; Ga -0.84 -1.22 -1.72; O 1.83 1.32 0.28; In -1.76 1.46 0.80; Ga 2.02 0.44 -1.37; O 2.23 -1.29 1.48; O -0.39 3.03 0.68; O -1.52 -2.69 -0.86; In -0.35 -3.19 0.79; Ga 1.58 3.01 1.38; O 1.79 1.66 -2.74; O 1.57 1.70 2.90; O -2.78 2.31 -0.88; Zn -1.34 -1.38 3.26; In -3.50 -1.40 0.51; O -1.05 -0.99 -3.55; O -2.31 -2.46 1.91; O 0.25 -2.82 2.70; Zn -0.37 1.47 3.65; O -3.59 0.61 1.58; Zn 2.05 -2.94 -1.72"}}, "barrier_to_diffusion_eV": {"r²SCAN+rVV10": 1.76, "rev-vdW-DF2": 1.71, "PBE0-D3(BJ)": 1.76, "r²SCAN": 1.75}, "the_step_across_that_top_in_r²SCAN+rVV10": {"gas's_move_Å": 4.4, "film's_largest_move_Å": 0.3, "smallest_ring_found_that_the_gas_passes_through": "Ga₃InO₄", "top_above_the_minima_on_its_two_sides,_at_the_relaxations'_settings_eV": [1.75, 0.79]}}, "cell 4": {"search": "The potential tried 73 windows and relaxed 96 hops among 44 sites, in 57,889 force calls. The path repeats after 10.7 Å. DFT was run at 3 of its 7 tops, and at 6 of rival paths.", "highest_top": {"energy_above_the_free_gas_eV": {"r²SCAN+rVV10": 1.76, "rev-vdW-DF2": 1.82, "PBE0-D3(BJ)": 1.75, "r²SCAN": 1.89}, "r²SCAN+rVV10": {"it_is": "a converged saddle", "zero-point_energy_above_the_free_gas's_eV": 0.19, "gas's_wavenumbers_per_cm": [500, 890, 950, 1100, 4090], "gas's_bonds_Å": [0.754], "nearest_contacts_Å": "H···O 1.88, H···O 1.89, H···Zn 1.96, H···Ga 2.07, H···O 2.11, H···O 2.17", "gas's_Bader_charge": -0.02, "from_its_centre_to_the_untouched_film's_nearest_atom_Å": 1.75, "film's_largest_move_Å": "O 0.36", "film's_strain_energy_eV": 0.41, "film's_bonds_changed": "none", "gas's_atoms_from_its_centre_Å": "H -0.28 -0.24 -0.06; H 0.28 0.24 0.06", "film's_atoms_within_4_Å_of_that_centre": "Zn -1.06 1.06 -1.31; Ga 0.27 -0.60 1.95; O 1.84 -0.33 0.95; O -1.62 -0.90 -1.20; O 0.78 0.83 -1.90; O -1.56 0.06 1.67; Ga -2.32 -1.35 0.56; In 0.35 -1.45 -2.34; O -1.27 2.47 0.09; O -0.48 -2.26 1.57; In 2.68 0.58 -0.90; Ga -2.13 1.79 1.66; O 0.81 -3.07 -1.04; O 1.29 2.58 1.72; O 2.50 -1.32 -1.86; O 0.47 0.21 3.60; Zn 0.29 3.68 0.44; Zn 0.78 -3.53 0.88; Zn 3.16 0.40 2.00; Ga 0.31 2.01 3.26; O -2.64 1.57 -2.36"}}, "barrier_to_diffusion_eV": {"r²SCAN+rVV10": 1.58, "rev-vdW-DF2": 1.51, "PBE0-D3(BJ)": 1.59, "r²SCAN": 1.57}, "the_step_across_that_top_in_r²SCAN+rVV10": {"gas's_move_Å": 3.6, "film's_largest_move_Å": 0.8, "smallest_ring_found_that_the_gas_passes_through": "Ga₂InZnO₄", "top_above_the_minima_on_its_two_sides,_at_the_relaxations'_settings_eV": [0.47, 0.91]}}, "cell 5": {"search": "The potential tried 74 windows and relaxed 85 hops among 47 sites, in 51,791 force calls. The path repeats after 10.6 Å. DFT was run at 3 of its 7 tops, and at 8 of rival paths.", "highest_top": {"energy_above_the_free_gas_eV": {"r²SCAN+rVV10": 1.73, "rev-vdW-DF2": 1.79, "PBE0-D3(BJ)": 1.73, "r²SCAN": 1.86}, "r²SCAN+rVV10": {"it_is": "a converged saddle", "zero-point_energy_above_the_free_gas's_eV": 0.17, "gas's_wavenumbers_per_cm": [680, 770, 850, 1050, 3860], "gas's_bonds_Å": [0.768], "nearest_contacts_Å": "H···O 1.86, H···O 1.88, H···Zn 2.16, H···In 2.27, H···Zn 2.30, H···In 2.31", "gas's_Bader_charge": -0.02, "from_its_centre_to_the_untouched_film's_nearest_atom_Å": 1.51, "film's_largest_move_Å": "O 0.87", "film's_strain_energy_eV": 0.9, "film's_bonds_changed": {"broken": {"Zn–O": 1}}, "gas's_atoms_from_its_centre_Å": "H 0.33 0.15 0.13; H -0.33 -0.15 -0.13", "film's_atoms_within_4_Å_of_that_centre": "Zn -0.72 -0.11 2.00; O -1.79 -1.00 0.71; O 1.57 1.52 -0.06; In -0.31 2.26 -0.53; O 1.29 -1.92 -0.46; In 1.84 -0.07 -1.55; Zn -0.83 -2.39 -0.25; O -1.94 1.17 -1.29; O -1.40 1.80 1.33; O 0.78 -1.55 2.40; O 0.80 1.36 -2.60; Ga -3.00 0.99 0.42; Zn 2.22 -2.34 1.29; Zn 2.57 2.10 1.47; O 1.12 -1.54 -3.12; O -2.05 -2.47 -1.82; In -2.92 -0.55 -2.25; O -0.55 0.24 3.86; O 3.54 -0.88 1.44"}}, "barrier_to_diffusion_eV": {"r²SCAN+rVV10": 1.72, "rev-vdW-DF2": 1.65, "PBE0-D3(BJ)": 1.73, "r²SCAN": 1.72}}}, "notes_on_the_results": {"doubts": ["The gas broke up or bonded to the film in 98 of the learned potential's 1478 relaxations to a site, and in r²SCAN+rVV10's runs at 6 of 54 sites and tops. Those runs are left out. Many starts force it into tight places, so that share isn't a likelihood. Such a reaction could hold it more tightly, or carry it through in another form. A path also has to go round any hop in which it reacts, which can make the barrier far higher.", "At cell 2's lowest site, the film's relaxation with the gas taken out failed, so that energy may include a settling of the film's own.", "The search in cell 4 stopped at its limit, so a lower path is more likely to have been missed there.", "In r²SCAN+rVV10 the gas reacts with the film on its way down from cell 5's highest top. That top is still counted, but the gas wouldn't stay whole on that path."]}, "run_times": ["r²SCAN+rVV10 relaxation and vibrations of the free gas, in VASP (2 atoms): 198 s on 16 vCPUs (AMD EPYC).", "single points in r²SCAN+rVV10, then rev-vdW-DF2, then r²SCAN, then PBE0-D3(BJ), in VASP, 16 runs (2 to 107 atoms): 162 to 16,481 s each on 16 vCPUs (AMD EPYC, Intel Xeon).", "r²SCAN+rVV10 relaxation of the film alone, in VASP, 11 runs (105 atoms): 602 to 6,143 s each on 16 vCPUs (AMD EPYC, Intel Xeon).", "the search for sites and paths with the learned potential PET-MAD-S 1.6, 5 runs (107 atoms): 3,275 to 10,343 s each on 16 vCPUs (AMD EPYC).", "r²SCAN+rVV10 relaxation of the gas at a site, in VASP, 15 runs (107 atoms): 478 to 2,693 s each on 16 vCPUs (AMD EPYC, Intel Xeon).", "r²SCAN+rVV10 search for the saddle at a top, in VASP, 40 runs (107 atoms): 924 to 5,985 s each on 16 vCPUs (AMD EPYC, Intel Xeon).", "r²SCAN+rVV10 relaxations from both sides of the highest top, in VASP, 5 runs (107 atoms): 3,195 to 10,415 s each on 16 vCPUs (AMD EPYC, Intel Xeon).", "single points in r²SCAN+rVV10, in VASP, 10 runs (105 atoms): 991 to 3,015 s each on 16 vCPUs (AMD EPYC, Intel Xeon).", "r²SCAN+rVV10 vibrations of the gas in the held film, in VASP, 10 runs (107 atoms): 1,423 to 5,940 s each on 16 vCPUs (AMD EPYC, Intel Xeon).", "a relaxation of the film alone, in VASP, with no result: 1,426 s on 16 vCPUs (AMD EPYC)."]}